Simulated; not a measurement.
{"formula": "Zn2In2Sn", "space_group": "P4/mbm", "property": "orbital make-up of the electronic states", "method": {"name": "r²SCAN, with Löwdin's projections of the states", "program": "our DFT code", "known_error": "In our tests on 61 crystals, our DFT code and VASP agreed within 0.05 eV on a centre and 1 point on a share nine times in ten, but another choice of orbitals often changes a share by 10 to 60% of itself, and typically moves a centre by 0.1 eV, or by 0.3 for an early metal's d and 0.7 for a metal's p."}, "notes": ["Our DFT code projects the states on free atoms' orbitals, made orthogonal by Löwdin's method, and our own script averages over energy, so counts and shares are approximate.", "A shell's centre is the mean energy of the middle 80% of its filled states, over all its element's atoms, and its marks are the means around their 10% and 90% points. Its count includes its share of the bonds, so a formally empty shell has one too.", "In our tests against measurement (in arXiv:1505.05245 and arXiv:2007.11150), r²SCAN put the d states of Zn and Cd 1.6 to 3.2 eV too high.", "Energies are from the Fermi level, and states are counted down to −17 eV. A shell may have gaps between its marks, so its centre is a mean and needn't be a level. Weight in a distant band can pull a mark far out, and the centre too.", "Densities of states are of both spins, and are converged to about 5%, except beside narrow peaks and in dips. Those at the Fermi level are averaged over about 0.1 eV, so beside a steep edge they take in its tail.", "The rest of the states lies in shells that aren't named, such as most elements' outer s, or in no orbital, as between the atoms. Most metals' empty p shells aren't projected on, so their neighbours' counts and shares take in part of that weight.", "These states are calculated without spin–orbit coupling, which would split In 5p and Sn 5p.", "The remaining notes are on the crystal's structure and ground state.", "r²SCAN puts grey tin, the reference for Sn, about 0.1 eV per atom too far below white tin, the metal (against the real difference in Mehl et al., arXiv:2010.07168). So a metal's formation energy can be about 0.1 eV too high for each Sn atom, as our fit to measured intermetallics also finds, with a wide scatter. That changes its energy above the hull only where elemental Sn is a competing phase."], "values": {"filled_shells": {"Zn 3d": {"electrons_per_atom": 10.0, "centre_eV": -7.73, "lower_mark_eV": -8.1, "upper_mark_eV": -7.4}, "In 5s": {"electrons_per_atom": 1.6, "centre_eV": -4.65, "lower_mark_eV": -8.6, "upper_mark_eV": -1.1}, "In 5p": {"electrons_per_atom": 2.1, "centre_eV": -3.74, "lower_mark_eV": -8.5, "upper_mark_eV": -0.6}, "Sn 5s": {"electrons_per_atom": 1.6, "centre_eV": -6.82, "lower_mark_eV": -9.7, "upper_mark_eV": -2.0}, "Sn 5p": {"electrons_per_atom": 2.7, "centre_eV": -3.26, "lower_mark_eV": -7.3, "upper_mark_eV": -0.6}}, "states_at_the_fermi_level_per_eV_per_atom": 0.42, "mean_states_per_eV_per_atom_in_ranges_from_the_fermi_level": {"−1.5 to 0 eV": 0.39, "−0.3 to 0 eV": 0.41, "0 to 0.3 eV": 0.41, "0 to 1.5 eV": 0.4}, "shares_at_the_fermi_level_percent": {"In 5p": 39, "Sn 5p": 22, "In 5s": 14, "Sn 5s": 4, "Zn 3d": 1, "the rest": 20}, "states_at_the_fermi_level_per_eV_per_atom_of_its_element": {"Zn 3d": 0.009, "In 5s": 0.14, "In 5p": 0.41, "Sn 5s": 0.092, "Sn 5p": 0.47}}, "structure": {"cell": {"a": 7.274, "c": 4.176}, "sites": [["Zn", "4g", 0.1225, 0.6225, 0], ["In", "4h", 0.3235, 0.8235, 0.5], ["Sn", "2a", 0, 0, 0]], "relaxed_in": "r²SCAN", "starting_structure": "a calculated one from the Alexandria database"}, "ground_state": {"method": "r²SCAN", "program": "our DFT code", "energy_above_hull_meV_per_atom": 125, "magnetic_order": "none"}, "notes_on_the_results": {"notes": ["Within 1.5 eV of the Fermi level the density of states, per eV and atom and averaged over about 0.1 eV, is highest (0.45) at +1.40 eV. Within 1.5 eV of the Fermi level it is lowest (0.35) at +1.10 eV."]}, "run_times": {"this_property": ["Our DFT code, r²SCAN single point with density of states (10 atoms, 225 k-points, 1,296-point k-mesh for the density of states): 14 s on 16 vCPUs (AMD EPYC)."]}}